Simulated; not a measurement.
{"formula": "Hf2Cr2Si2C", "space_group": "C2/m", "property": "Bader charges", "method": {"name": "r²SCAN, with Bader's analysis of the density", "program": "our DFT code", "known_error": "In our tests on over 100 crystals, our DFT code's and VASP's mean charges of an element differed by 0.01 e in the median, and by about 0.3 e at most, in perchlorates, where our DFT code's match a calculation with all the electrons."}, "notes": ["A Bader charge is not an oxidation state: in a salt it's usually smaller, and in an alloy it also counts how the atoms share the space.", "Our own script averages the atoms' charges, and gives any maximum of the density on a bond between two like atoms of a non-metal or metalloid to those atoms.", "Electrons between the atoms, as in an electride, count as an atom's unless the density has a maximum there.", "The values leave out spin–orbit coupling.", "The remaining notes are on the crystal's structure and ground state.", "r²SCAN puts the magnetic metals Cr, Fe and Co too low in energy beside many of their compounds, so one that has been made can seem unstable, most of all where that element is among its competing phases.", "r²SCAN can give a metal moments that are too large, or that the real one lacks, and can choose the wrong order."], "structure": {"cell": {"a": 10.219, "b": 3.577, "c": 6.506, "beta": 124.43}, "sites": [["Hf", "4i", 0.4315, 0, 0.7098], ["Cr", "4i", 0.2091, 0, 0.0881], ["Si", "4i", 0.1382, 0, 0.6622], ["C", "2a", 0, 0, 0]], "relaxed_in": "r²SCAN", "starting_structure": "a calculated one from the Alexandria database"}, "values": {"mean_charges_e": {"Hf": 1.71, "Cr": 0.46, "Si": -1.23, "C": -1.87}, "mean_basin_volumes_Å3": {"Hf": 13.4, "Cr": 11.1, "Si": 18.3, "C": 12.5}}, "ground_state": {"method": "r²SCAN", "program": "our DFT code", "energy_above_hull_meV_per_atom": 125, "magnetic_order": "antiferromagnetic"}, "run_times": {"this_property": ["Our DFT code, r²SCAN single point with Bader charges (7 atoms, 980 k-points, spin-polarised): 1.9 min on 16 vCPUs (Intel Xeon)."]}}